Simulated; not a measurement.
{"formula": "Ba2InTaO6", "space_group": "Fm-3m", "property": "point defect", "of": {"defect": "Ta vacancy"}, "method": {"name": "DD-RSH-CAM supercell at one k-point, with the atoms held where r²SCAN left them after a search in PBEsol, and corrected for its size", "program": "VASP 6.6.1, with our DFT code for the band gap and the permittivities, and pydefect 0.10.1 for the correction"}, "notes": ["Each charge's spin was chosen at a k-point that splits degenerate levels, and in PBEsol unless another came close there, so a higher one may be the true one. Only the nearest neighbours are listed, so longer bonds may be left out.", "The remaining notes are on the crystal's structure and ground state.", "In a wide-gap oxide of Ti, V, Nb, Ta, Mo or W, the gap in r²SCAN is typically 0 to 15% below the measured edge of absorption, by our tests."], "caution": "Some of these results are doubtful; see the notes after them.", "structure": {"cell": {"a": 8.305}, "sites": [["Ba", "8c", 0.25, 0.25, 0.25], ["In", "4a", 0, 0, 0], ["Ta", "4b", 0.5, 0.5, 0.5], ["O", "24e", 0.2604, 0, 0]], "relaxed_in": "r²SCAN", "starting_structure": "a calculated one from the Materials Project"}, "values": {"host_band_gap_eV": 7.15, "stable_charges": [3, 2, -1, -5], "further_charges_may_be_stable": true, "transition_levels": [{"charges": "+3/+2", "above_valence_band_eV": 1.88, "below_conduction_band_eV": 5.27}, {"charges": "+2/-1", "above_valence_band_eV": 2.46, "below_conduction_band_eV": 4.7}, {"charges": "-1/-5", "above_valence_band_eV": null, "below_conduction_band_eV": null}]}, "ground_state": {"method": "r²SCAN", "program": "our DFT code", "energy_above_hull_meV_per_atom": 0, "magnetic_order": "none"}, "notes_on_the_results": {"notes": ["Charges from +3 to −5 were calculated, in a supercell of 60 atoms whose images lie 10.2 Å apart. There, at one mean-value k-point, away from Γ, VASP relaxed 62 defect structures with PBEsol, and then, with r²SCAN, the best at each charge that the defect held. A relaxation stops, often at its first step in the second functional, once it is predicted to gain under 4 meV more in the first or 8 meV in the second, and that gain is counted. One that runs out of steps may have up to 50 meV left. The size correction (after Kumagai and Oba) uses a static permittivity of 26.", "VASP then ran DD-RSH-CAM on ten of the defect's structures and on the perfect cell, with the atoms held. Those are the states that were stable in r²SCAN or might become so, and the hybrid hasn't tested any other charge. The valence-band top is the perfect cell's highest level, moved by r²SCAN's step from its k-point to the true top, and the gap of 7.2 eV is DD-RSH-CAM's by our DFT code. These values leave out spin–orbit coupling, which narrows the ground state's gap by 0.05 eV. DD-RSH-CAM's share of exact exchange falls from 100% at short range to 23% at long range, which is the inverse of the crystal's electronic permittivity, and is half way between at 0.3 Å. Where a band edge is made of d levels whose shell isn't full, DD-RSH-CAM's gap can be far too wide: by 1 to 3 eV in the monoxides from MnO to NiO (Liu et al., 2020, J. Phys.: Condens. Matter 32, 015502). In our tests it is 0.7 eV too wide in TiO₂, whose shell is empty, and in LiCoO₂, whose cobalt has no moment, it is 6.5 eV where HSE06 gives 4.2.", "A hybrid can put a charge's structures and spins in another order than r²SCAN does, and tends to favour bonds between anions. So any other one that r²SCAN had relaxed was to be repeated too, if by r²SCAN's differences of energy it would come within 0.2 eV of being stable in DD-RSH-CAM, or within 0.8 eV where it has more such bonds than r²SCAN's choice. That added one run, at a charge of +2, but that changes none of the stable states.", "As the Fermi level rises through the gap, the defect's charge goes from +3 to +2, then −1, then −5. (+3/+2) lies 1.88 eV above the valence-band top and 5.27 eV below the conduction-band bottom. (+2/−1) lies 2.46 eV above the valence-band top and 4.70 eV below the conduction-band bottom. It takes more than one electron at once (negative U), and there the charge +1 lies 0.72 eV higher and 0 lies 0.30 eV higher.", "At a charge of −5, its 6 nearest O (at first 1.99 Å away) move about 0.2 Å outwards. At a charge of −1, one O atom nearby moves 1.6 Å towards the site, and then has 2 O at 1.48 Å. At a charge of +2, with one unpaired electron and 91% of the atoms' spin on two O, one O atom nearby moves 1.6 Å, and then has 2 O at 1.46 Å, while one other O atom moves 1.4 Å, and 5 atoms have between them formed 3 O–O bonds of 1.37 to 1.47 Å. At a charge of +3, with two unpaired electrons and 76% of the atoms' spin on two O, one O atom nearby moves 1.6 Å, and then has 1 O at 1.35 Å, while one other O atom moves 1.6 Å, and 5 atoms have between them formed 3 O–O bonds of 1.35 to 1.42 Å.", "At a charge of 0, DD-RSH-CAM leaves a force of 3.1 eV/Å, net of any in the perfect cell, on an atom of a localised state that misses being stable by 0.30 eV, so that state might gain up to some tenths of an eV by relaxing.", "At a charge of −3 or above, the vacancy's holes can bond the anions around it in many ways. So further starting structures brought those anions together, or moved one towards the empty site. The most promising new structures, if any, were also relaxed in r²SCAN, and count where it finds them clearly lower. A still lower one isn't ruled out. At a charge of −5 the correction for the cell's size is 3.4 eV. It takes the charge as a point, and hasn't been tested here at so high a charge, so what rests on that state is less sure than usual.", "The study in r²SCAN has these doubts, which the hybrid hasn't tested. With the Fermi level at the conduction-band bottom, In on Ta's site and a distant vacancy of In together may cost less, so there this vacancy may turn into such a pair.", "Separate calculations, on this crystal or similar ones, suggest that, at a charge of −2, −3, −4 or −5, the vacancy may have a lower structure than this search found, in which an atom of another element has left its own site for the empty one. So the values that this is estimated to change most aren't given, and others may be off by some tenths of an eV. The other values and notes are for the structures that were found, which may persist behind a barrier that wasn't calculated."], "on_the_method": {"known_error": "This sort of defect wasn't checked systematically, but donors' levels deeper than 0.1 eV were 0.4 eV from measured ones on average, and anion vacancies' 0.2 eV."}}, "run_times": {"this_property": ["Our DFT code, r²SCAN DFPT permittivity and Born charges with their ground state (10 atoms, 4×4×4 k-mesh, further k-points of its own for the field's response): 34 s on 4 vCPUs (AMD EPYC).", "Our DFT code, RPA@r²SCAN dielectric matrix at one q-point with its ground state (10 atoms, 4 k-points, 1,285 empty bands, 150 eV screening cutoff): 20 s on 16 vCPUs (Intel Xeon).", "Our DFT code, DD-RSH-CAM single point (10 atoms, 4×4×4 k-mesh): 20 s on 16 vCPUs (Intel Xeon).", "Our DFT code, DD-RSH-CAM's screened stand-in single point with band energies (10 atoms, 4×4×4 k-mesh, bands at 1 k-point): 26 s on 16 vCPUs (Intel Xeon).", "Our DFT code, HSE06 single point with band energies (10 atoms, 4×4×4 k-mesh, bands at 1 k-point): 33 s on 16 vCPUs (Intel Xeon).", "Our DFT code, r²SCAN single point with band energies (10 atoms, 5×5×5 k-mesh, bands at 4 k-points): 6 s on 4 vCPUs (Intel Xeon).", "Our DFT code, r²SCAN DFPT Γ-point phonons, permittivity and Born charges with their ground state (10 atoms, 4×4×4 k-mesh, further k-points of its own for the field's response): 30 s on 4 vCPUs (AMD EPYC).", "pydefect, finite-size charge corrections, 91 runs: 2 to 5 s each on 4 vCPUs, summing to 4.0 min.", "Its runs, timed or not, include those on the perfect crystal, and the semilocal search for the defect's structures."]}}